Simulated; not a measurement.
{"formula": "Sc3AgAl3Sn2", "space_group": "P-62m", "property": "optical response and colour of a metal", "method": {"name": "r²SCAN", "program": "dft", "known_error": "In our tests on 21 metals, its reflectance near 633 nm missed the measured one by 4 percentage points in the median, but by 19 to 28 in copper, TiN and AuAl₂, and in an earlier test by 38 in VN."}, "notes": ["The spectrum is that of independent particles, without local fields or spin–orbit coupling. The free electrons' damping isn't calculated, but taken as 0.1 eV. The transitions between bands are smeared by 0.1 eV, and their lifetimes, which would smooth peaks and dips, are left out.", "A reflectance is a flat surface's at normal incidence, and the colour is that of its mirror reflection in daylight. They and ε are means over polarisations. The film is free-standing and has that mean ε, and the sunlight is AM1.5G. The sphere is far smaller than the wavelength, and a value for a range is a mean over photon energy. The dip is the lowest clear local minimum from 390 to 750 nm, and its place is only rough.", "The lowest plasmon is taken as the first energy at which ε₁ rises through zero with an ε₂ under 2, or under 5 if that zero is sharp. The strongest peak of energy loss can lie far higher. Over 8 eV ε₁ often grazes zero, so the plasmon can be many eV wide, and another zero could have counted. Its energy hasn't been tested against measurement."], "values": {"unscreened_plasma_energy_of_free_electrons_eV": 3.38, "least_unscreened_plasma_energy_over_polarisations_eV": 2.72, "polarisation_of_plasmon_and_onset": "across c", "lowest_plasmon_eV": 14.41, "interband_onset_eV": null, "reflectance_percent": {"450 nm": 50, "550 nm": 51, "633 nm": 56, "650 nm": 55}, "permittivity_at_633_nm": {"ε1": 1.6, "ε2": 25}, "dip_in_reflectance": {"wavelength_nm": 420, "reflectance_percent": 47}, "interband_ε2": {"0.5 eV": 29, "0.75 eV": 23, "1 eV": 32, "1.25 eV": 32, "1.5 eV": 32, "2 eV": 24, "3 eV": 16, "5 eV": 9.1}, "colour_CIELAB": {"L*": 78, "a*": 3, "b*": 3, "C*": 4}, "sunlight_absorbed_by_an_opaque_piece_percent": 45, "daylight_through_a_10_nm_film_percent": 23, "width_of_hyperbolic_range_eV": 0.0, "absorption_of_a_small_sphere_in_water_um2_per_um3": {"400 to 700 nm": 13, "700 to 1350 nm": 4.2}, "mean_interband_ε2_from_800_to_2500_nm": 29}, "structure": {"cell": {"a": 7.071, "c": 4.179}, "sites": [["Sc", "3f", 0.4015, 0, 0], ["Ag", "1a", 0, 0, 0], ["Al", "3g", 0.7671, 0, 0.5], ["Sn", "2d", "1/3", "2/3", 0.5]], "relaxed_in": "r²SCAN", "starting_structure": "a guess, made by putting other elements into a known structure and scaling its cell"}, "ground_state": {"method": "r²SCAN", "program": "dft", "energy_above_hull_meV_per_atom": 68, "magnetic_order": "none"}, "notes_on_the_results": {"notes": ["The free electrons' plasma energy is 3.38 eV (3.7 across c and 2.7 along c). The plasmon is given for light polarised across c, where the crystal conducts best. That polarisation's ε₁ first rises through zero at 0.72 eV, but with an ε₂ of 27 that is too damped to count as a plasmon. The lowest zero that is sharp, or has little loss, is the plasmon at 14.41 eV.", "Up to 8 eV, the mean ε₂ of the transitions between bands has a local peak of 32 at 1.3 eV. For light polarised across c, the ε₂ of the transitions between bands is already over 1 at 0.3 eV, the lowest energy that is looked at, so no onset is given. A clear window, in which it stays under 1 just above the plasmon, is looked for only where the plasmon lies under 5 eV.", "At 633 nm, depending on the polarisation, it reflects 58% across c and 52% along c, a contrast of 6 points.", "The absorption of a small sphere of it in water has no strong, clear peak between 0.5 and 5 eV, but rises to 57 μm² per μm³ by 5 eV. The sphere's plasmon needs ε₁ near −3.5 and a small ε₂.", "From 3.12 eV to 3.65 eV, ε₁ is negative for one polarisation and positive for another, and that is the widest of several such stretches. But to count as hyperbolic it has to be larger in size than ε₂ in both, and no such range is 0.05 eV wide. Within that stretch it comes nearest at 3.28 eV, where ε is −1.9 + 16i across c and 2.9 + 18i along c."]}, "run_times": {"this_property": ["r²SCAN single point with independent-particle optics (9 atoms, 396 k-points, 114 bands, k·p interpolation between the k-points): 77 s on 4 vCPUs (AMD EPYC)."]}}